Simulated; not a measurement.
{"formula": "BiCdO2Cl", "space_group": "P2_1/m", "property": "the gap, split-off energies, and Rashba and valley splittings of an insulator", "method": {"name": "a study of the band edges with spin–orbit coupling, starting from the crystal as relaxed in r²SCAN+rVV10", "program": "dft", "settings": {"functional": "r2SCAN"}, "run_in": "r²SCAN with spin–orbit coupling", "as_run": ["The DFT code calculated the crystal again in r²SCAN with spin–orbit coupling, self-consistently and with no atom moved."], "in_general": "The DFT code finds the band edges self-consistently with spin–orbit coupling, on the ground state's structure. A Rashba or other linear coefficient is half the slope at which the spins' branches part, from where time reversal joins them. In r²SCAN, split-off energies lie typically 5% under the measurements in Carrier and Wei (arXiv:cond-mat/0403409). One giant Rashba splitting matches Sakano's photoemission (arXiv:1205.3005). The gaps are too narrow. The DFT code gives the levels and spins. Our own scripts take their differences and slopes, and take the crystal field out of a split-off energy by Hopfield's model."}, "notes": ["The DFT code calculated the crystal again in r²SCAN with spin–orbit coupling, self-consistently and with no atom moved.", "The crystal has an inversion, which with time reversal keeps every level twofold, so no band's spins are split."], "structure": {"cell": {"a": 6.035, "b": 4.132, "c": 7.586, "beta": 101.66}, "sites": [["Bi", "2e", 0.193, 0.25, 0.406], ["Cd", "2e", 0.1616, 0.25, 0.9083], ["O", "2e", 0.956, 0.25, 0.5921], ["O", "2e", 0.9876, 0.25, 0.1467], ["Cl", "2e", 0.5448, 0.25, 0.8171]], "relaxed_in": "r²SCAN+rVV10", "starting_structure": "a measured one from the Crystallography Open Database"}, "values": {"band_gap_with_spin–orbit_coupling_in_r²SCAN_in_eV": 3.41, "split-off_energy_of_the_valence_edge_in_r²SCAN_in_eV": null, "spin_splitting_at_the_valence_edge_in_r²SCAN_in_meV": 0, "linear_coefficient_of_the_valence_edge's_spin_splitting_in_r²SCAN_in_eV_Å": 0, "share_of_Rashba's_pattern_in_the_valence_edge's_spins_in_r²SCAN_in_%": 0, "share_of_the_valence_edge's_spins_on_one_axis_in_r²SCAN_in_%": null, "overall_share_of_the_valence_edge's_spins_on_one_axis_in_r²SCAN_in_%": null, "split-off_energy_of_the_conduction_edge_in_r²SCAN_in_eV": null, "spin_splitting_at_the_conduction_edge_in_r²SCAN_in_meV": 0, "linear_coefficient_of_the_conduction_edge's_spin_splitting_in_r²SCAN_in_eV_Å": 0, "share_of_Rashba's_pattern_in_the_conduction_edge's_spins_in_r²SCAN_in_%": 0, "share_of_the_conduction_edge's_spins_on_one_axis_in_r²SCAN_in_%": null, "overall_share_of_the_conduction_edge's_spins_on_one_axis_in_r²SCAN_in_%": null, "valley_splitting_of_the_valence_edge_in_r²SCAN_in_meV": 0}, "notes_on_the_results": {"notes": ["Band gap with the coupling: 3.41 eV, indirect, from a point near k = (0.17, 0, 0.25) to the zone-boundary point k = (0, 0, 0.5), against 3.51 eV without it. Here k is in the reciprocal axes of the conventional cell.", "Without the coupling, neither edge is a threefold level that lies clear of the other bands, so no split-off energy is given."]}, "run_times": {"this_calculation": ["r²SCAN single point, 2 runs (10 atoms): 11 s (48 k-points) and 17 s (200 k-points) on 4 vCPUs.", "r²SCAN single point with band energies (10 atoms, 48 k-points, bands at 121 k-points): 5 s on 16 vCPUs (AMD EPYC).", "r²SCAN single point with band energies (10 atoms, 48 k-points, bands at 41 k-points): 9 s on 4 vCPUs (Intel Xeon).", "r²SCAN+SOC single point with band energies (10 atoms, 48 k-points, with a search for the band edges over many further k-points): 8 s on 16 vCPUs (AMD EPYC).", "Together these used 5.9 vCPU-minutes."]}}